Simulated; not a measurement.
{"formula": "C17H12BrFN2O2", "space_group": "P-1", "property": "Bader charges", "method": {"name": "r²SCAN+rVV10, with Bader's analysis of the density", "program": "our DFT code", "known_error": "In our tests on over 100 crystals, our DFT code's and VASP's mean charges of an element differed by 0.01 e in the median, and by about 0.3 e at most, in perchlorates, where our DFT code's match a calculation with all the electrons."}, "notes": ["Sites are numbered by element in the order of the structure's list, and are given only where an element's atoms differ by 0.05 e or more.", "A Bader charge is not an oxidation state: in a salt it's usually smaller, and in an alloy it also counts how the atoms share the space.", "Our own script averages the atoms' charges, and gives any maximum of the density on a bond between two like atoms of a non-metal or metalloid to those atoms.", "The remaining notes are on the crystal's structure and ground state.", "In a crystal of molecules, the gap in r²SCAN+rVV10 was typically 35 to 45% narrower than by G₀W₀ in our tests."], "caution": "The crystal's structure or ground state is in some doubt; see the notes after the results.", "structure": {"cell": {"a": 4.788, "b": 11.176, "c": 14.373, "alpha": 81.59, "beta": 81.38, "gamma": 75.04}, "sites": [["C", "2i", 0.0316, 0.1026, 0.1886], ["C", "2i", 0.0459, 0.2145, 0.3934], ["C", "2i", 0.0183, 0.2229, 0.1436], ["C", "2i", 0.1311, 0.7331, 0.935], ["C", "2i", 0.1076, 0.9738, 0.8459], ["C", "2i", 0.1923, 0.0577, 0.2743], ["C", "2i", 0.1695, 0.3406, 0.7311], ["C", "2i", 0.1773, 0.7699, 0.5231], ["C", "2i", 0.1817, 0.4504, 0.7626], ["C", "2i", 0.191, 0.9418, 0.5869], ["C", "2i", 0.2288, 0.672, 0.4728], ["C", "2i", 0.2637, 0.8121, 0.9689], ["C", "2i", 0.255, 0.932, 0.9252], ["C", "2i", 0.3609, 0.2978, 0.654], ["C", "2i", 0.3789, 0.519, 0.72], ["C", "2i", 0.4324, 0.5245, 0.3572], ["C", "2i", 0.4357, 0.6354, 0.3921], ["H", "2i", 0.0085, 0.2915, 0.7665], ["H", "2i", 0.139, 0.64, 0.9703], ["H", "2i", 0.0875, 0.6096, 0.4998], ["H", "2i", 0.1005, 0.0672, 0.811], ["H", "2i", 0.1282, 0.2825, 0.1698], ["H", "2i", 0.2428, 0.9562, 0.288], ["H", "2i", 0.2785, 0.4709, 0.3909], ["H", "2i", 0.3948, 0.0879, 0.2648], ["H", "2i", 0.3445, 0.2128, 0.6304], ["H", "2i", 0.3585, 0.993, 0.9522], ["H", "2i", 0.3856, 0.604, 0.7464], ["H", "2i", 0.4736, 0.8908, 0.4685], ["O", "2i", 0.2161, 0.278, 0.3594], ["O", "2i", 0.2607, 0.0348, 0.6022], ["N", "2i", 0.0244, 0.108, 0.3589], ["N", "2i", 0.3041, 0.8701, 0.5149], ["Br", "2i", 0.4552, 0.7553, 0.0796], ["F", "2i", -0.006, 0.4912, 0.8374]], "relaxed_in": "r²SCAN+rVV10", "starting_structure": "a measured one from the Crystallography Open Database"}, "values": {"mean_charges_e": {"C": 0.27, "H": 0.12, "O": -1.24, "N": -1.32, "Br": -0.1, "F": -0.69}, "charges_of_unlike_sites_e": {"C1": -0.01, "C2": 1.49, "C3": -0.03, "C4": 0.01, "C5": -0.03, "C6": 0.37, "C7": 0.0, "C8": 0.38, "C9": 0.47, "C10": 1.97, "C11": 0.04, "C12": -0.12, "C13": 0.01, "C14": -0.04, "C15": 0.02, "C16": -0.02, "C17": 0.01, "H1": 0.08, "H2": 0.09, "H3": 0.07, "H4": 0.06, "H5": 0.08, "H6": 0.06, "H7": 0.09, "H8": 0.09, "H9": 0.07, "H10": 0.07, "H11": 0.1, "H12": 0.53}, "mean_basin_volumes_Å3": {"C": 9.8, "H": 6.2, "O": 17.7, "N": 12.2, "Br": 36.7, "F": 16.6}}, "ground_state": {"method": "r²SCAN+rVV10", "program": "our DFT code", "energy_above_hull_meV_per_atom": 270, "magnetic_order": "none"}, "notes_on_the_results": {"notes": ["The basins leave out 3% of the cell, where the density is under 0.001 electrons per bohr³.", "The remaining notes are on the crystal's structure and ground state.", "Its volume ends 6% smaller and its cell's a ends 7% shorter than in the measured structure from which it began. The calculation leaves out thermal and zero-point expansion."]}, "run_times": {"this_property": ["Our DFT code, r²SCAN+rVV10 single point with Bader charges (70 atoms, 64 k-points): 68 s on 16 vCPUs (AMD EPYC)."]}}